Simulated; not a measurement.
{"formula": "Ba2In6Ge3", "space_group": "P-62m", "property": "orbital make-up of the electronic states", "method": {"name": "r²SCAN, with Löwdin's projections of the states", "program": "our DFT code", "known_error": "In our tests on 61 crystals, our DFT code and VASP agreed within 0.05 eV on a centre and 1 point on a share nine times in ten, but another choice of orbitals often changes a share by 10 to 60% of itself, and typically moves a centre by 0.1 eV, or by 0.3 for an early metal's d and 0.7 for a metal's p."}, "notes": ["Our DFT code projects the states on free atoms' orbitals, made orthogonal by Löwdin's method, and our own script averages over energy, so counts and shares are approximate.", "A shell's centre is the mean energy of the middle 80% of its filled states, over all its element's atoms, and its marks are the means around their 10% and 90% points. Its count includes its share of the bonds, so a formally empty shell has one too.", "Energies are from the Fermi level, and states are counted down to −17 eV. A shell may have gaps between its marks, so its centre is a mean and needn't be a level. Weight in a distant band can pull a mark far out, and the centre too.", "Densities of states are of both spins, and are converged to about 5%, except beside narrow peaks and in dips. Those at the Fermi level are averaged over about 0.1 eV, so beside a steep edge they take in its tail.", "The rest of the states lies in shells that aren't named, such as most elements' outer s, or in no orbital, as between the atoms. Most metals' empty p shells aren't projected on, so their neighbours' counts and shares take in part of that weight.", "The empty d shell of Ba is projected on for the shares, and not for the counts.", "The d shell of Ba is wide enough to take in part of the neighbours' states, so its weight at the Fermi level can be too high.", "These states are calculated without spin–orbit coupling, which would split Ba 5p and In 5p."], "values": {"filled_shells": {"Ba 5p": {"electrons_per_atom": 6.0, "centre_eV": -14.21, "lower_mark_eV": -14.3, "upper_mark_eV": -13.8}, "In 5s": {"electrons_per_atom": 1.2, "centre_eV": -5.37, "lower_mark_eV": -9.3, "upper_mark_eV": -1.1}, "In 5p": {"electrons_per_atom": 1.9, "centre_eV": -3.75, "lower_mark_eV": -9.2, "upper_mark_eV": -0.8}, "Ge 4s": {"electrons_per_atom": 1.5, "centre_eV": -8.17, "lower_mark_eV": -9.9, "upper_mark_eV": -2.7}, "Ge 4p": {"electrons_per_atom": 3.1, "centre_eV": -2.72, "lower_mark_eV": -6.3, "upper_mark_eV": -0.6}}, "states_at_the_fermi_level_per_eV_per_atom": 0.46, "mean_states_per_eV_per_atom_in_ranges_from_the_fermi_level": {"−1.5 to 0 eV": 0.4, "−0.3 to 0 eV": 0.39, "0 to 0.3 eV": 0.5, "0 to 1.5 eV": 0.52}, "shares_at_the_fermi_level_percent": {"In 5p": 30, "Ge 4p": 24, "In 5s": 21, "Ba 5d": 16, "Ge 4s": 6, "the rest": 4}, "states_at_the_fermi_level_per_eV_per_atom_of_its_element": {"Ba 5d": 0.4, "In 5s": 0.17, "In 5p": 0.25, "Ge 4s": 0.096, "Ge 4p": 0.4}}, "structure": {"cell": {"a": 8.976, "c": 4.471}, "sites": [["Ba", "2c", "1/3", "2/3", 0], ["In", "3f", 0.1944, 0, 0], ["In", "3g", 0.6994, 0, 0.5], ["Ge", "3g", 0.3843, 0, 0.5]], "relaxed_in": "r²SCAN", "starting_structure": "a calculated one from the Alexandria database"}, "ground_state": {"method": "r²SCAN", "program": "our DFT code", "energy_above_hull_meV_per_atom": 129, "magnetic_order": "none"}, "notes_on_the_results": {"notes": ["Within 1.5 eV of the Fermi level the density of states, per eV and atom and averaged over about 0.1 eV, is highest (0.70) at +1.05 eV. Within 1.5 eV of the Fermi level it is lowest (0.27) at −1.05 eV."]}, "run_times": {"this_property": ["Our DFT code, r²SCAN single point with density of states, 2 runs (11 atoms, 200 k-points, 1,215-point k-mesh for the density of states): 56 to 71 s each on 16 vCPUs (Intel Xeon).", "Of these, the runs added for the analysis of the shells (methods run: r²SCAN) used 19 vCPU-minutes.", "Of these, the runs added for the analysis of the Fermi level (methods run: r²SCAN) used 15 vCPU-minutes.", "A calculation may also rest on runs that weren't added for it."]}}